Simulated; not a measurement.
{"material": "amorphous Ti₀.₆Ga₀.₄O₁.₃₁N₀.₃₃ on 4H-SiC", "family": "amorphous insulators on GaN and silicon carbide", "design": {"channel": "4H-SiC", "host": "Ti", "guest": "Ga", "share": 0.4, "nitrogen": 0.2}, "what": "one cell of amorphous Ti₀.₆Ga₀.₄O₁.₃₁N₀.₃₃", "formula": "Ga17Ti26N15O55", "method": "Quenched from the melt with the learned potential PET-MAD, which also gave the vibrations, and relaxed with its cell in r²SCAN (our DFT code). The gap with vibrations is from one snapshot, so its difference from the gap at rest is noisy. A gap is at Γ. It passes over one filled level for every 20 anions, and up to as many empty ones that are spread over fewer than ten atoms. The optical permittivity is from r²SCAN in VASP.", "check_against_measurements": {"summary": "Barriers for holes were compared with 18 photoemission values from three groups, mostly of simple oxides on GaN. A change of insulator within one group's values was 0.63 eV off, against 1.03 eV for predicting no change, but among the metal oxides alone it was hardly better than predicting no change. Barriers for electrons failed the same check (1.6 eV off, no better than no change), and oxynitrides, the interface's own dipole and the other properties are unchecked.", "properties": {"barrier for holes": {"bar": "missed, with an error in a change of 0.63 eV, where 0.5 was allowed and predicting no change gives 1.03", "least_change_taken_as_resolved": "0.65 eV"}}, "failed": {"barrier for electrons": "an error in a change of 1.63 eV, against a bar of 0.50 and 1.60 for predicting no change"}}, "known_limit": "Against 12 measured cases on GaN and SiC, ten of this method's conduction edges were within about 0.8 eV, as often high as low. MgO's was about 3 eV too low, and that of an oxide of Al and Ti 1.5 eV too high. So a change in the barrier for electrons between insulators was no better than predicting none.", "caveats": ["By our own rule, a cell is partly crystallised if its cations' strongest Bragg peak is over half a perfect crystal's. Glassy ones have 0.15 to 0.4 of it, and some lie between.", "The hybrid's gaps of these glasses can miss those of real films by about 2 eV either way. Silica's is 9.9 eV against a measured 8.9 (Afanas'ev and Stesmans, 2000), and MgO's barriers on GaN are 2.3 eV for holes and 0.1 for electrons, against a measured 1.2 and 2.8 (Supardan and colleagues, 2019)."], "quench_ps": 15.0, "partly_crystallised": false, "density_g_cm3": 4.1, "optical_permittivity_zz": 4.79, "gap_ev": {"r2scan": 2.882, "hse06": 3.925, "dielectric_dependent_pbe0": 4.329, "dielectric_dependent_pbe0_with_vibrations": 4.238}, "cations": {"Ga": {"anions_around": 4.0, "median_bond_angstrom": 1.883}, "Ti": {"anions_around": 5.231, "median_bond_angstrom": 1.927}}, "largest_force_left_ev_angstrom": 0.036, "structure_from_learned_potential": {"lattice_angstrom": [[11.253, 0.0, 0.0], [0.0, 11.253, 0.0], [0.0, 0.0, 11.253]], "sites_fractional": [["Ti", 0.1614, 0.9093, 0.7011], ["Ga", 0.4223, 0.0523, 0.1109], ["Ti", 0.4361, 0.9305, 0.598], ["O", 0.8587, 0.9776, 0.964], ["O", 0.3166, 0.1053, 0.2263], ["O", 0.1527, 0.8744, 0.5237], ["Ti", 0.9857, 0.8314, 0.5325], ["Ti", 0.6243, 0.7355, 0.7191], ["O", 0.918, 0.1028, 0.2604], ["Ti", 0.4926, 0.5758, 0.5147], ["O", 0.3035, 0.0168, 0.6684], ["O", 0.5872, 0.4495, 0.4655], ["Ti", 0.309, 0.5612, 0.2676], ["Ti", 0.0142, 0.5013, 0.1822], ["Ti", 0.2028, 0.4534, 0.684], ["N", 0.4829, 0.7531, 0.8152], ["N", 0.5808, 0.4418, 0.1709], ["N", 0.3736, 0.7744, 0.5828], ["O", 0.6401, 0.55, 0.948], ["O", 0.2483, 0.5532, 0.8259], ["O", 0.171, 0.5009, 0.1678], ["O", 0.1233, 0.0047, 0.8355], ["Ti", 0.7268, 0.0664, 0.988], ["N", 0.7543, 0.6451, 0.3112], ["O", 0.8267, 0.3477, 0.7065], ["N", 0.3495, 0.9314, 0.0199], ["N", 0.3587, 0.5935, 0.1073], ["O", 0.1405, 0.93, 0.2417], ["Ti", 0.3599, 0.2873, 0.9288], ["Ti", 0.1479, 0.1754, 0.7874], ["O", 0.4569, 0.9975, 0.4598], ["O", 0.5322, 0.9752, 0.2117], ["O", 0.6155, 0.677, 0.5452], ["Ti", 0.0804, 0.6387, 0.8391], ["Ga", 0.0139, 0.5126, 0.4959], ["O", 0.8405, 0.5386, 0.1301], ["O", 0.0897, 0.1352, 0.6358], ["Ti", 0.8638, 0.2832, 0.8471], ["Ti", 0.1646, 0.0834, 0.2401], ["Ti", 0.7997, 0.5616, 0.9695], ["Ga", 0.5787, 0.2761, 0.1575], ["Ga", 0.5613, 0.0506, 0.3512], ["Ti", 0.0166, 0.1439, 0.4955], ["O", 0.7351, 0.1731, 0.8622], ["O", 0.5942, 0.8854, 0.6336], ["O", 0.0536, 0.5125, 0.7148], ["O", 0.5516, 0.2097, 0.3107], ["Ga", 0.8411, 0.5167, 0.7049], ["O", 0.0198, 0.7815, 0.9091], ["O", 0.9074, 0.2551, 0.498], ["Ti", 0.2517, 0.5123, 0.0084], ["Ga", 0.7643, 0.6556, 0.4738], ["N", 0.7811, 0.3526, 0.3229], ["N", 0.2694, 0.2996, 0.7495], ["O", 0.8315, 0.4009, 0.9446], ["Ga", 0.7315, 0.9445, 0.5661], ["Ga", 0.0905, 0.2643, 0.0277], ["O", 0.9426, 0.822, 0.33], ["Ga", 0.854, 0.2493, 0.2125], ["Ti", 0.7782, 0.3547, 0.4853], ["N", 0.8471, 0.5187, 0.5368], ["Ga", 0.4692, 0.8763, 0.9231], ["O", 0.1294, 0.3955, 0.5333], ["O", 0.0878, 0.5601, 0.9768], ["O", 0.6524, 0.2473, 0.5396], ["O", 0.1346, 0.1852, 0.3808], ["O", 0.5772, 0.7093, 0.122], ["O", 0.4739, 0.2035, 0.0491], ["N", 0.0265, 0.2443, 0.8731], ["Ti", 0.8462, 0.7218, 0.1999], ["O", 0.7116, 0.9998, 0.406], ["Ti", 0.8557, 0.9694, 0.3208], ["Ga", 0.2392, 0.3151, 0.4313], ["N", 0.3717, 0.2629, 0.5129], ["O", 0.0076, 0.6797, 0.1728], ["O", 0.4586, 0.5427, 0.6877], ["O", 0.5795, 0.33, 0.7701], ["O", 0.7718, 0.8837, 0.1994], ["Ti", 0.2247, 0.719, 0.4996], ["O", 0.7251, 0.1869, 0.118], ["Ga", 0.6218, 0.8626, 0.1285], ["Ga", 0.5153, 0.2998, 0.4478], ["O", 0.4353, 0.4494, 0.9322], ["Ga", 0.0993, 0.7772, 0.2672], ["N", 0.2155, 0.6893, 0.3403], ["Ga", 0.213, 0.0064, 0.9716], ["O", 0.3093, 0.4106, 0.3237], ["O", 0.8942, 0.6074, 0.835], ["N", 0.2387, 0.343, 0.0148], ["O", 0.0493, 0.6749, 0.5231], ["Ti", 0.3451, 0.6854, 0.7282], ["O", 0.0058, 0.4898, 0.3346], ["O", 0.9928, 0.873, 0.6829], ["Ti", 0.6509, 0.1832, 0.6954], ["O", 0.7501, 0.8017, 0.7879], ["O", 0.9424, 0.9974, 0.4722], ["O", 0.7606, 0.0703, 0.6593], ["N", 0.2008, 0.7661, 0.7652], ["Ti", 0.554, 0.4774, 0.8066], ["O", 0.8089, 0.7322, 0.0244], ["N", 0.6078, 0.9541, 0.9841], ["Ga", 0.3628, 0.1845, 0.6545], ["O", 0.9842, 0.326, 0.1392], ["O", 0.1218, 0.1064, 0.079], ["Ga", 0.7144, 0.4926, 0.2551], ["O", 0.2663, 0.5753, 0.588], ["O", 0.8156, 0.8038, 0.5349], ["O", 0.2845, 0.1418, 0.8998], ["Ti", 0.5208, 0.5643, 0.075], ["O", 0.6832, 0.5699, 0.7345], ["O", 0.4306, 0.6133, 0.3771], ["Ti", 0.8701, 0.8262, 0.9017], ["O", 0.5093, 0.1101, 0.6941]]}, "structure_after_r2scan": {"lattice_angstrom": [[11.139, -0.058, -0.009], [-0.058, 10.958, -0.217], [-0.009, -0.217, 11.684]], "sites_fractional": [["Ti", 0.1812, 0.9017, 0.6874], ["Ga", 0.413, 0.0449, 0.1129], ["Ti", 0.4414, 0.9497, 0.5997], ["O", 0.8571, 0.987, 0.9753], ["O", 0.3097, 0.1095, 0.222], ["O", 0.1622, 0.8718, 0.5095], ["Ti", 0.9973, 0.8309, 0.5254], ["Ti", 0.6282, 0.7411, 0.7195], ["O", 0.9222, 0.1013, 0.2606], ["Ti", 0.4889, 0.5591, 0.5239], ["O", 0.3053, 0.0363, 0.6635], ["O", 0.5867, 0.4522, 0.4444], ["Ti", 0.3044, 0.5606, 0.2653], ["Ti", 0.0114, 0.4965, 0.1912], ["Ti", 0.201, 0.4559, 0.6893], ["N", 0.489, 0.7455, 0.8146], ["N", 0.5747, 0.4365, 0.1721], ["N", 0.3552, 0.7991, 0.6042], ["O", 0.6458, 0.5405, 0.9495], ["O", 0.2481, 0.5536, 0.8243], ["O", 0.1691, 0.5041, 0.1641], ["O", 0.1318, 0.0004, 0.8197], ["Ti", 0.7195, 0.0695, 0.9841], ["N", 0.7524, 0.6426, 0.3211], ["O", 0.8211, 0.3426, 0.7165], ["N", 0.3422, 0.9252, 0.0134], ["N", 0.3618, 0.596, 0.1136], ["O", 0.13, 0.9355, 0.2368], ["Ti", 0.3626, 0.286, 0.9319], ["Ti", 0.1533, 0.1711, 0.78], ["O", 0.4559, 0.9971, 0.4586], ["O", 0.5223, 0.9645, 0.2097], ["O", 0.6101, 0.6706, 0.5519], ["Ti", 0.0799, 0.6452, 0.8425], ["Ga", 0.0126, 0.5074, 0.4948], ["O", 0.8354, 0.5317, 0.1371], ["O", 0.09, 0.1456, 0.6323], ["Ti", 0.8662, 0.2752, 0.8481], ["Ti", 0.1546, 0.0911, 0.2309], ["Ti", 0.8044, 0.5554, 0.9772], ["Ga", 0.574, 0.2671, 0.1614], ["Ga", 0.5588, 0.0369, 0.3475], ["Ti", 0.0226, 0.1496, 0.4951], ["O", 0.7307, 0.1676, 0.8586], ["O", 0.5973, 0.8904, 0.6334], ["O", 0.0484, 0.5164, 0.7187], ["O", 0.5498, 0.2001, 0.3086], ["Ga", 0.8434, 0.5145, 0.7075], ["O", 0.0146, 0.7945, 0.9053], ["O", 0.9072, 0.2606, 0.4968], ["Ti", 0.2529, 0.5189, 0.0083], ["Ga", 0.7604, 0.6533, 0.4788], ["N", 0.7788, 0.3468, 0.318], ["N", 0.2729, 0.305, 0.7525], ["O", 0.8435, 0.3907, 0.9529], ["Ga", 0.7346, 0.9467, 0.5622], ["Ga", 0.0889, 0.2602, 0.0211], ["O", 0.9396, 0.8189, 0.3313], ["Ga", 0.8542, 0.2441, 0.2091], ["Ti", 0.779, 0.3549, 0.4747], ["N", 0.8463, 0.5173, 0.5425], ["Ga", 0.4672, 0.8689, 0.9246], ["O", 0.1289, 0.394, 0.5362], ["O", 0.0957, 0.5776, 0.9779], ["O", 0.6532, 0.2568, 0.5377], ["O", 0.1358, 0.1862, 0.3801], ["O", 0.591, 0.6981, 0.1285], ["O", 0.4701, 0.1966, 0.0512], ["N", 0.0306, 0.2375, 0.8696], ["Ti", 0.8378, 0.716, 0.2066], ["O", 0.7107, 0.9971, 0.4077], ["Ti", 0.8569, 0.9689, 0.3237], ["Ga", 0.2405, 0.3194, 0.4319], ["N", 0.3766, 0.287, 0.5173], ["O", 0.0007, 0.6747, 0.1763], ["O", 0.4585, 0.5365, 0.6849], ["O", 0.576, 0.3337, 0.7757], ["O", 0.7694, 0.8824, 0.2055], ["Ti", 0.2397, 0.7109, 0.4874], ["O", 0.7224, 0.1836, 0.1162], ["Ga", 0.6235, 0.8594, 0.1264], ["Ga", 0.5187, 0.294, 0.4409], ["O", 0.433, 0.4576, 0.936], ["Ga", 0.0958, 0.7792, 0.2645], ["N", 0.2141, 0.6937, 0.3294], ["Ga", 0.2088, 0.0021, 0.9592], ["O", 0.3017, 0.4074, 0.318], ["O", 0.8907, 0.6021, 0.8447], ["N", 0.2374, 0.3452, 0.0117], ["O", 0.0617, 0.6697, 0.5125], ["Ti", 0.3402, 0.6893, 0.7279], ["O", 0.0079, 0.4814, 0.3374], ["O", 0.0115, 0.8709, 0.6699], ["Ti", 0.6617, 0.1959, 0.6896], ["O", 0.7549, 0.8106, 0.7911], ["O", 0.947, 0.0002, 0.4701], ["O", 0.7687, 0.0802, 0.6509], ["N", 0.2018, 0.7681, 0.7779], ["Ti", 0.5515, 0.4861, 0.8085], ["O", 0.8111, 0.7289, 0.0317], ["N", 0.6073, 0.9446, 0.9885], ["Ga", 0.3701, 0.2052, 0.652], ["O", 0.9866, 0.3193, 0.138], ["O", 0.1212, 0.1011, 0.0694], ["Ga", 0.7082, 0.4888, 0.259], ["O", 0.2655, 0.5804, 0.5985], ["O", 0.8203, 0.8037, 0.5372], ["O", 0.2888, 0.1404, 0.8942], ["Ti", 0.5223, 0.5553, 0.0747], ["O", 0.6827, 0.5728, 0.7363], ["O", 0.3944, 0.6198, 0.4161], ["Ti", 0.8619, 0.8278, 0.9147], ["O", 0.5162, 0.1193, 0.6797]]}, "run_times": ["r²SCAN and HSE06 on the channel's crystal in our DFT code (8 atoms): 8 s on 16 vCPUs (Intel Xeon).", "melt, quench and vibrations of the glass with PET-MAD, 6 runs (113 atoms): 3,117 to 3,287 s each on 4 vCPUs (AMD EPYC).", "r²SCAN relaxation of the glass in our DFT code, 6 runs (113 atoms): 217 to 838 s each on 16 vCPUs (AMD EPYC, Intel Xeon).", "levels of the glass in our DFT code, once with HSE06 and twice with dielectric-dependent PBE0, 6 runs (113 atoms): 338 to 875 s each on 16 vCPUs (AMD EPYC, Intel Xeon).", "melt and quench of the insulator on the channel with PET-MAD, 10 runs (284 atoms): 947 to 1,923 s each on 16 vCPUs (AMD EPYC).", "r²SCAN relaxation of the stack in our DFT code, 10 runs (380 atoms): 244 to 618 s each on 16 vCPUs (Intel Xeon)."]}